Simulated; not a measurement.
{"formula": "Tl3YNp2Se6", "space_group": "C2/m", "property": "relaxed structure and formation energy", "method": {"name": "r²SCAN+rVV10", "program": "dft", "known_error": "On compounds of Pa to Cm in our tests, with or without rVV10, it missed over 50 measured formation enthalpies by 0.07 to 0.08 eV per atom and 147 volumes by 2.2% on average."}, "notes": ["A learned potential took the relaxation's first steps, and DFT finished it. No distortion of lower symmetry was looked for, except any that an order of spins or orbitals brings, so the crystal may be unstable against one.", "The values with spin–orbit coupling rest on a further run, with no atom moved and the spins started along c. All the others leave it out. With Pa to Cm we haven't tested the coupling's effect on the formation energy against measurement, and it can differ much between functionals and between programs.", "The hull is built from a list of measured and predicted phases of these elements, in the same method. Most of those were relaxed by a learned potential and then loosely by DFT, which in a few left the potential's cell as it was.", "In our tests the cohesive energies of 22 transition metals missed by 0.4 eV per atom on average, and a compound carries its elements' errors in proportion.", "In our tests the cohesive energies of Th to Cm missed by up to 1 eV per atom.", "Without spin–orbit coupling, which lowers free atoms of Tl, Pb, Bi and Po, the cohesive energy is too high.", "A label such as Tl1 counts that element's sites, in the structure's order.", "The formation energy is relative to hcp Tl, hcp Y (ferromagnetic in r²SCAN+rVV10, unlike the real metal; the moments lower that metal by about 40 meV per Y atom), α-Np and trigonal Se.", "Our list of phases has no other structure of this formula, so none was compared.", "A partly filled 5f shell has several states in r²SCAN, and a calculation can end in one that is up to 0.1 eV per atom above the lowest, with another gap and another ranking of the magnetic orders.", "The moments on neptunium are the spins alone, without the orbital moment, which opposes the spin and is usually as large or larger. The real moments on neptunium, and their order, may be quite different, or they may vanish.", "Neptunium has no stable isotope, so this crystal is radioactive.", "With spin–orbit coupling a gap in r²SCAN+rVV10 is usually too narrow, so it needn't be nearer the real one than the gap without.", "r²SCAN+rVV10 can choose the wrong magnetic order, or give one to a crystal that really has none."], "caution": "Some of these results are doubtful; see the notes after them.", "values": {"formation_energy_eV_per_atom": -1.446, "energy_above_hull_meV_per_atom": 2, "cohesive_energy_eV_per_atom": 4.57, "band_gap_eV": 1.01, "gap_is_direct": false, "least_direct_gap_eV": 1.3, "density_g_per_cm3": 7.72, "volume_Å3_per_atom": 29.57, "magnetic_order": "ferromagnetic", "kind_of_order_is_decided_in_this_method": false, "net_moment_μB_per_formula_unit": 8.0, "formation_energy_with_spin_orbit_eV_per_atom": -1.376, "band_gap_with_spin_orbit_eV": 0.84, "dimensions_of_bonding": 3, "is_polar": false, "nearest_neighbours_Å": {"Y–Se": 2.87, "Np–Se": 2.93, "Tl–Se": 3.29}, "neighbours": {"Tl1": "6 Se (4 at 3.29 and 2 at 3.33 Å) [TlSe₆ octahedron, angles 78 to 102°]", "Tl2": "6 Se (4 at 3.29 and 2 at 3.33 Å) [TlSe₆ octahedron, angles 78 to 101°]", "Y": "6 Se (4 at 2.87 and 2 at 2.88 Å) [YSe₆ octahedron]", "Np": "6 Se (2 at 2.93 and 4 at 2.94 Å) [NpSe₆ octahedron, angles 85 to 93°]", "Se1": "1 Y at 2.88 Å, 2 Np at 2.94 Å and 3 Tl (2 at 3.29 and 1 at 3.33 Å)", "Se2": "1 Y at 2.87 Å, 2 Np at 2.93 and 2.94 Å and 3 Tl (2 at 3.29 and 1 at 3.33 Å)"}, "lowest_mixture_of_other_formulas": [{"formula": "TlNpSe2", "space_group": "R-3m", "share_of_atoms": 0.667, "formation_energy_eV_per_atom": -1.367, "structure_is_from": "OQMD"}, {"formula": "TlYSe2", "space_group": "R-3m", "share_of_atoms": 0.333, "formation_energy_eV_per_atom": -1.608, "structure_is_from": "the Materials Project"}], "energy_above_that_mixture_meV_per_atom": 2}, "structure": {"cell": {"a": 7.323, "b": 12.678, "c": 8.025, "beta": 107.7}, "sites": [["Tl", "2a", 0, 0, 0], ["Tl", "4g", 0, 0.3317, 0], ["Y", "2d", 0, 0.5, 0.5], ["Np", "4h", 0, 0.1664, 0.5], ["Se", "4i", 0.2432, 0, 0.7101], ["Se", "8j", 0.2328, 0.3366, 0.7082]], "relaxed_in": "r²SCAN+rVV10", "before_relaxation": {"source": "a calculated one from the Alexandria database", "space_group": "C2/m", "cell": {"a": 7.298, "b": 12.638, "c": 8.14, "beta": 107.38}, "sites": [["Tl", "2a", 0, 0, 0], ["Tl", "4g", 0, 0.3332, 0], ["Y", "2d", 0, 0.5, 0.5], ["Np", "4h", 0, 0.1667, 0.5], ["Se", "4i", 0.2353, 0, 0.7043], ["Se", "8j", 0.2344, 0.3336, 0.7041]]}}, "notes_on_the_results": {"notes": ["Through its 6 Se, each Tl shares edges with 6 Tl, 2 Y and 4 Np, and corners with 2 Y and 4 Np. Through its 6 Se, Y shares edges with 6 Tl and 6 Np, and corners with 6 Tl. Through its 6 Se, Np shares edges with 6 Tl, 3 Y and 3 Np, and corners with 6 Tl.", "The magnetic order is undecided, since the lowest states are too close to rank with confidence.", "The gap depends on the order: in r²SCAN+rVV10 and on the same k-points, another state, with opposed spins and no net moment, has a gap that is 0.39 eV wider.", "The band gap is indirect, from the zone-boundary point k = (0, 0, 0.5) to the zone-boundary point k = (0.5, 0.5, −0.5). Both edges of the gap belong to the majority spin. The least direct gap within one spin lies at the zone-boundary point k = (0, 0, 0.5). r²SCAN puts the filled 5f levels of neptunium too high and the empty ones too low, so the real gap may be much wider than r²SCAN's. Here k is in the reciprocal axes of the conventional cell.", "A run with spin–orbit coupling can settle in several states, so it was started both afresh and from the saved density of a run without the coupling. The start from the density gives the values with the coupling, since it ended 12 meV per Np atom below the fresh start, which had a gap of 0.71 eV. These starts can't rule out a still lower state. Each run that read the density was on the DFT code, and its time includes a repeat of the run that saved it."]}, "run_times": {"relaxation_and_ground_state": ["The learned potential PET-OMat, first guess at the structure, which DFT may not use (12 atoms): 11 s on 4 vCPUs (Intel Xeon).", "r²SCAN+rVV10 single point, 7 runs (12 atoms, spin-polarised): from 81 s (24 k-points, light settings) to 2.1 min (30 k-points) on 4 vCPUs (Intel Xeon), summing to 11 min.", "r²SCAN+rVV10 single point, 10 runs (24 atoms, spin-polarised, light settings): from 22 s to 63 s (both of those: 15 k-points) on 16 vCPUs, summing to 6.4 min.", "r²SCAN+rVV10 single point (24 atoms, 60 k-points, spin-polarised): 11 min on 32 vCPUs (Intel Xeon).", "r²SCAN+rVV10 relaxation, 4 runs (spin-polarised): from 56 s (12 atoms, 5×5×5 k-mesh, 2 steps) to 24 min (24 atoms, 64 k-points, 4 steps) on 16 vCPUs, summing to 30 min.", "r²SCAN+rVV10 relaxation (24 atoms, 60 k-points, spin-polarised, 5 steps): 49 min on 32 vCPUs (Intel Xeon).", "r²SCAN+rVV10 single point with band energies, 3 runs (12 atoms, spin-polarised): from 42 s (3×3×3 k-mesh, bands at 16 k-points) to 98 s (128 k-points, bands at 77 k-points) on 16 vCPUs (Intel Xeon), summing to 3.4 min.", "r²SCAN+rVV10+SOC single point with band energies, 2 runs (12 atoms, 3×3×3 k-mesh): 3.8 min (bands at 16 k-points) and 17 min (with a search for the band edges over many further k-points) on 16 vCPUs (Intel Xeon).", "r²SCAN+rVV10+SOC single point with band energies, 2 runs (12 atoms, 3×3×3 k-mesh): 24 min (bands at 16 k-points) and 73 min (with a search for the band edges over many further k-points) on 4 vCPUs (Intel Xeon).", "Together these used 55 vCPU-hours."]}}